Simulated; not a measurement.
{"formula": "CsLiCN2", "space_group": "P2/c", "property": "point defect", "of": {"defect": "Cs vacancy"}, "method": {"name": "HSE06 supercell at one k-point, with the atoms held where r²SCAN left them after a search in PBEsol, and corrected for its size", "program": "VASP 6.6.1, with our DFT code for the band gap and the permittivities, and pydefect 0.10.1 for the correction", "known_error": "This sort of defect wasn't checked systematically, but donors' levels deeper than 0.1 eV were 0.3 eV from measured ones on average, and anion vacancies' 0.5 eV; it binds localised holes less deeply than our study in r²SCAN, by up to 2 eV in the widest gaps."}, "notes": ["Charges from +1 to −1 were calculated, in a supercell of 60 atoms whose images lie 10.2 Å apart. There, at one mean-value k-point, away from Γ, VASP relaxed five defect structures with PBEsol, and then, with r²SCAN, the best at each charge that the defect held. A relaxation stops, often at its first step in the second functional, once it is predicted to gain under 4 meV more in the first or 8 meV in the second, and that gain is counted. One that runs out of steps may have up to 50 meV left. The size correction (after Kumagai and Oba) uses a static permittivity of 9 to 49 by axis.", "The remaining notes are on the crystal's structure and ground state.", "The gap in r²SCAN is typically 20 to 30% too narrow, by our tests."], "caution": "Some of these results are doubtful; see the notes after them.", "structure": {"cell": {"a": 6.224, "b": 4.709, "c": 5.969, "beta": 112.86}, "sites": [["Cs", "2e", 0, 0.2414, 0.25], ["Li", "2f", 0.5, 0.9938, 0.25], ["C", "2b", 0.5, 0.5, 0], ["N", "4g", 0.377, 0.2849, 0.9515]], "relaxed_in": "r²SCAN", "starting_structure": "a calculated one from the Alexandria database"}, "values": {"host_band_gap_eV": 4.01, "stable_charges": [0, -1], "further_charges_may_be_stable": true, "transition_levels": [{"charges": "0/-1", "above_valence_band_eV": null, "below_conduction_band_eV": null}]}, "ground_state": {"method": "r²SCAN", "program": "our DFT code", "energy_above_hull_meV_per_atom": 51, "magnetic_order": "none"}, "notes_on_the_results": {"notes": ["VASP then ran HSE06 on two of the defect's structures and on the perfect cell, with the atoms held. Those are the states that were stable in r²SCAN or might become so, and the hybrid hasn't tested any other charge. The valence-band top is the perfect cell's highest level, moved by r²SCAN's step from its k-point to the true top, and the gap of 4.0 eV is HSE06's by our DFT code.", "As the Fermi level rises through the gap, the defect's charge goes from 0 to −1. (0/−1) isn't settled: at a charge of 0, the study in r²SCAN, with self-interaction taken out, traps its hole, and the hybrid binds it less than that study does, and by under 0.6 eV if at all, on a structure from that study. It isn't known whether the defect can turn positive.", "Counting from the valence-band top, the study from r²SCAN's energies, in the same gap, has (0/−1) at 0.73 eV. That study's energy at a charge of 0 isn't plain r²SCAN's, whose self-interaction tends to spread a carrier. The trapped hole's energy is taken from its orbital, as calculated in the same structure without that carrier.", "At a charge of −1, its 8 nearest N (at first 3.12 to 3.59 Å away) move about 0.05 Å outwards, its 2 nearest C (at first 3.13 Å away) move by under 0.05 Å on average, its 4 nearest Li (at first 3.32 to 3.55 Å away) move about 0.05 Å inwards, and its 2 nearest Cs (at first 3.75 Å away) move about 0.5 Å inwards.", "With self-interaction taken out, the study in r²SCAN traps a hole 0.73 eV from the valence-band top, at a charge of 0. Methods can differ by half an eV or more on such a carrier, even on one structure.", "These further numbers aren't settled. A state at a charge of 0 isn't counted, since a carrier is bound less than in r²SCAN with its self-interaction taken out. If it is counted, then by HSE06's own states, at 0 and −1, (0/−1) lies 0.14 eV above the valence-band top. The energy of so spread a hole depends on the cell. At its one k-point, the perfect crystal's highest filled level lies 0.06 eV below the valence-band top, and the hole gains up to 0.14 eV by exchange with itself.", "No starting structure put a second hole into the first one's distortion, so a state with two may lie lower than any here, which would deepen its level or add one.", "HSE06 often makes so wide a gap too narrow, by a few tenths of an eV or, in the widest, by over 2 eV, so levels may lie further from one edge or both than is given, and one just inside the true gap may be missed."]}, "run_times": {"this_property": ["Our DFT code, r²SCAN single point (10 atoms, 60 k-points): 9 s on 4 vCPUs (Intel Xeon).", "Our DFT code, HSE06 single point with band energies (10 atoms, 36 k-points, bands at 5 k-points): 46 s on 16 vCPUs (Intel Xeon).", "Our DFT code, r²SCAN single point with band energies (10 atoms, 126 k-points, bands at 4 k-points): 10 s on 4 vCPUs (Intel Xeon).", "Our DFT code, r²SCAN DFPT Γ-point phonons, permittivity and Born charges with their ground state (10 atoms, 60 k-points, further k-points of its own for the field's response): 19 s on 16 vCPUs (Intel Xeon).", "pydefect, finite-size charge corrections, 14 runs: 2 to 4 s each on 4 vCPUs, summing to 39 s.", "Its runs, timed or not, include those on the perfect crystal, and the semilocal search for the defect's structures."]}}